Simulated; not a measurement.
{"formula": "BaYbCo4O7", "space_group": "Pna2_1", "property": "magnetic ground state among collinear orders", "method": {"name": "r²SCAN+U (U = 2.3 eV on Co)", "program": "dft", "known_error": "On oxides and halides with a U in our tests, it told rightly whether a magnet has a net moment or is an antiferromagnet in 158 of 184, missed measured ordered moments by 0.3 μB on average, and gave an order to 10 of 11 that really have none."}, "notes": ["The moments are spins alone, and a site's is that within a sphere whose radius is about 0.4 of its atom's shortest bond.", "A label such as Co1 counts that element's sites, in the structure's order.", "r²SCAN binds trivalent Yb too weakly, by about 0.6 eV for each Yb atom beyond its usual error, and divalent YbCl₂ by 0.4, in our tests against measurement. It also puts Yb's filled 4f levels too high, which narrows the gap of a compound of divalent Yb or closes it.", "Beside the open 4f shell of trivalent Ce, Eu or Yb, the gap in r²SCAN+U usually opens at the 4f levels, and was 4 to 8 times too narrow in our tests on five oxides."], "caution": "Some of these results are doubtful; see the notes after them.", "structure": {"cell": {"a": 10.911, "b": 6.316, "c": 10.131}, "sites": [["Ba", "4a", 0.157, -0.0041, 0], ["Yb", "4a", 0.1681, 0.003, 0.3715], ["Co", "4a", 0.0003, 0.5018, 0.9406], ["Co", "4a", 0.0836, 0.7502, 0.6828], ["Co", "4a", 0.0882, 0.2424, 0.6925], ["Co", "4a", 0.1741, 0.4979, 0.1887], ["O", "4a", -0.0025, 0.497, 0.7547], ["O", "4a", 0.0029, 1.005, 0.2498], ["O", "4a", 0.058, 0.7608, 0.492], ["O", "4a", 0.0893, 0.2654, 0.4993], ["O", "4a", 0.1611, 0.5557, -0.0021], ["O", "4a", 0.2436, 0.2234, 0.784], ["O", "4a", 0.2442, 0.2195, 0.2209]], "relaxed_in": "r²SCAN+U (U = 2.3 eV on Co)", "starting_structure": "a measured one from the Crystallography Open Database"}, "values": {"magnetic_order": "antiferromagnetic", "kind_of_order_is_decided_in_this_method": true, "net_moment_μB_per_formula_unit": 0.0, "site_moments_μB": {"Yb": [0.9, -0.9], "Co1": [2.77, -2.77], "Co2": [2.38, -2.38], "Co3": [2.4, -2.4], "Co4": [2.4, -2.4], "O2": [0.1, -0.1], "O3": [0.15, -0.15], "O4": [0.14, -0.14], "O5": [0.11, -0.11]}, "list_of_orders": [{"order": "the ground state's order (spins opposed in all of the Co1–Co2 pairs at 3.00 Å, all of the Co3–Co4 pairs at 3.06 Å, all of the Co2–Co4 pairs at 3.11 Å, all of the Co1–Co4 pairs at 3.12 Å, none of the Co3–Yb pairs at 3.62 Å and all at 3.66 Å)", "energy_meV_per_magnetic_atom": -48}, {"order": "spins opposed in all of the Co1–Co2 pairs at 3.00 Å, all of the Co3–Co4 pairs at 3.06 Å, all of the Co2–Co4 pairs at 3.11 Å, none of the Co1–Co4 pairs at 3.12 Å, none of the Co3–Yb pairs at 3.62 Å and none at 3.66 Å", "energy_meV_per_magnetic_atom": -47}, {"order": "spins opposed in all of the Co1–Co2 pairs at 3.00 Å, all of the Co3–Co4 pairs at 3.06 Å, all of the Co2–Co4 pairs at 3.11 Å, all of the Co1–Co4 pairs at 3.12 Å, all of the Co3–Yb pairs at 3.62 Å and none at 3.66 Å", "energy_meV_per_magnetic_atom": -46}, {"order": "Co opposed to Yb (spins opposed in none of the Co1–Co2 pairs at 3.00 Å, none of the Co3–Co4 pairs at 3.06 Å, none of the Co2–Co4 pairs at 3.11 Å, none of the Co1–Co4 pairs at 3.12 Å, all of the Co3–Yb pairs at 3.62 Å and all at 3.66 Å)", "energy_meV_per_magnetic_atom": -3.6}, {"order": "parallel spins", "energy_meV_per_magnetic_atom": 0}]}, "ground_state": {"method": "r²SCAN+U", "program": "dft", "energy_above_hull_meV_per_atom": 1}, "notes_on_the_results": {"notes": ["By their coarse meshes of k-points, the list's energies can be several meV off.", "Co spins are opposed in all of the Co3–Co4 pairs at 3.02 Å and in all of the Co1–Co2 pairs at 3.06 Å. Yb spins are opposed in all of the Yb–Yb pairs at 6.23 Å and in none at 6.25 Å.", "This is the lowest state found from 93 collinear starts. The list's distances and energies, per Yb or Co atom, are from rougher runs with fewer k-points, on the structure relaxed from parallel spins. With the two compared states relaxed and with the full k-points, this state lies 54 meV per Yb or Co atom below parallel spins. The list leaves out further states, from −44 up.", "The electrons with a U may settle in several states, and the search for others didn't end, so a lower one may have been missed.", "Its bands and formation energy have no values with spin–orbit coupling, since the run with it ended with other moments than the run without, which may or may not be the coupling's doing.", "The sizes of their spin moments in μB with the coupling, and in brackets without it, are: Yb 0.06 (0.90), Co 2.38 to 2.76 (2.38 to 2.77)."]}}